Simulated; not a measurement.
{"formula": "FeTiF6", "space_group": "Immm", "property": "effective masses", "method": {"name": "r²SCAN+U without spin–orbit coupling or phonons, as the bare bands' conductivity masses, averaged over each edge's carriers at 300 K", "program": "The DFT code and BoltzTraP2 26.3.1"}, "notes": ["A carrier's mass is the harmonic mean over directions.", "The distance to the next band is the least at one k-point, among the states within 0.1 eV of the edge.", "The masses are averaged over magnetic domains.", "The moments are held in their order, which a real crystal may have lost at 300 K. Another order, even of nearly the same energy, can halve or double a heavy mass.", "Values are capped at 50 mₑ. A heavier mass is only rough, and the interpolation's noise can make it far too light.", "These masses can depend strongly on the U, and with the same U two codes differed by a quarter in one of our tests. Real carriers in such a crystal may hop as small polarons, which are left out.", "The remaining notes are on the crystal's structure and ground state.", "In our tests on five chlorides and bromides, the gap in r²SCAN with a U was up to 1.5 eV too narrow. We have tested no fluoride, whose gap may be several eV too narrow.", "r²SCAN+U can choose the wrong magnetic order, or give one to a crystal that really has none.", "With a U, an order of the d orbitals can distort a crystal far more than it really does."], "caution": "Some of these results are doubtful; see the notes after them.", "values": {"electron_mass_mₑ": 14, "electron_masses_by_direction_mₑ": {"along b": 6.0, "along a": 35, "along c": "over 50"}, "electron_density_of_states_mass_mₑ": 20, "effective_density_of_conduction_states_at_300_K_per_cm3": 2.2e+21, "distance_to_the_next_conduction_band_of_its_spin_eV": 0.0, "hole_mass_mₑ": 14, "hole_masses_by_direction_mₑ": {"along c": 9.1, "along a": 19, "along b": 21}, "hole_density_of_states_mass_mₑ": 12, "effective_density_of_valence_states_at_300_K_per_cm3": 1.1e+21, "distance_to_the_next_valence_band_of_its_spin_eV": 2.24}, "structure": {"cell": {"a": 5.475, "b": 5.612, "c": 7.887}, "sites": [["Fe", "2a", 0, 0, 0], ["Ti", "2c", 0.5, 0.5, 0], ["F", "4i", 0, 0, 0.2633], ["F", "8n", 0.2578, 0.2634, 0]], "relaxed_in": "r²SCAN+U (U = 2.5 eV on Fe and 1.4 eV on Ti)", "starting_structure": "a guess, made by putting other elements into a known structure and scaling its cell"}, "ground_state": {"method": "r²SCAN+U", "program": "dft", "energy_above_hull_meV_per_atom": 7, "magnetic_order": "antiferromagnetic"}, "notes_on_the_results": {"notes": ["Electrons: 6.03 mₑ along b, 35.2 along a and 73 along c, with a harmonic mean of 14.4. Their density-of-states mass, with all bands and valleys, is 19.7 mₑ. At the edge's own wavevector, the next band of its spin lies 0.03 eV higher. Among the states within 0.1 eV of the edge, that vertical distance falls to zero.", "The magnetic cell is twice as large as the crystal's primitive cell. That folds the bands, so the next band can be the same one, brought from another wavevector.", "The remaining notes are on the crystal's structure and ground state.", "The crystal's relaxation began in space group Fm-3m with 8 atoms in the primitive cell, and didn't keep that symmetry.", "The crystal lies 7 meV per atom above another structure of this formula, one from our own calculations in space group P-1."], "on_the_method": {"known_error": "We have no test on magnets or on bands as narrow as its electrons' and holes', whose masses depend strongly on the functional and the U, and whose real carriers often hop as small polarons."}}, "run_times": {"this_property": ["r²SCAN+U single point with band energies, 5 runs (16 atoms, 192 k-points, spin-polarised): from 14 s (bands at 1 k-point) to 37 s (bands at 259 k-points) on 16 vCPUs (AMD EPYC), summing to 2.3 min.", "BoltzTraP2, band interpolation and Boltzmann transport (16 atoms, 14 bands, 288 irreducible k-points): 7 s on 4 vCPUs (Intel Xeon).", "Together these used 37 vCPU-minutes."]}}